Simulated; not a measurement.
{"formula": "Ca4Au3Si", "space_group": "Pmm2", "property": "optical response and colour of a metal", "method": {"name": "r²SCAN", "program": "dft", "known_error": "In our tests on 21 metals, its reflectance near 633 nm missed the measured one by 4 percentage points in the median, but by 19 to 28 in copper, TiN and AuAl₂, and in an earlier test by 38 in VN."}, "notes": ["The spectrum is that of independent particles, without local fields or spin–orbit coupling. The free electrons' damping isn't calculated, but taken as 0.1 eV. The transitions between bands are smeared by 0.1 eV, and their lifetimes, which would smooth peaks and dips, are left out.", "A reflectance is a flat surface's at normal incidence, and the colour is that of its mirror reflection in daylight. They and ε are means over polarisations. The film is free-standing and has that mean ε, and the sunlight is AM1.5G. The sphere is far smaller than the wavelength, and a value for a range is a mean over photon energy. The dip is the lowest clear local minimum from 390 to 750 nm, and its place is only rough.", "r²SCAN puts the filled d bands of Au too high, so any transitions from them begin too low, in a true metal by some tenths of an eV.", "The lowest plasmon is taken as the first energy at which ε₁ rises through zero with an ε₂ under 2, or under 5 if that zero is sharp. The strongest peak of energy loss can lie far higher. Over 8 eV ε₁ often grazes zero, so the plasmon can be many eV wide, and another zero could have counted. Its energy hasn't been tested against measurement."], "structure": {"cell": {"a": 4.046, "b": 4.474, "c": 11.037}, "sites": [["Ca", "1a", 0, 0, 0], ["Ca", "1b", 0, 0.5, 0.2792], ["Ca", "1c", 0.5, 0, 0.4933], ["Ca", "1d", 0.5, 0.5, 0.7848], ["Au", "1a", 0, 0, 0.7203], ["Au", "1b", 0, 0.5, 0.5601], ["Au", "1c", 0.5, 0, 0.2046], ["Si", "1d", 0.5, 0.5, 0.0698]], "relaxed_in": "r²SCAN", "starting_structure": "a calculated one from the Alexandria database"}, "values": {"unscreened_plasma_energy_of_free_electrons_eV": 3.35, "least_unscreened_plasma_energy_over_polarisations_eV": 2.47, "polarisation_of_plasmon_and_onset": "along a", "lowest_plasmon_eV": 11.49, "interband_onset_eV": null, "reflectance_percent": {"450 nm": 35, "550 nm": 49, "633 nm": 53, "650 nm": 53}, "permittivity_at_633_nm": {"ε1": -2.0, "ε2": 12}, "dip_in_reflectance": {"wavelength_nm": 460, "reflectance_percent": 35}, "interband_ε2": {"0.5 eV": 61, "0.75 eV": 43, "1 eV": 29, "1.25 eV": 17, "1.5 eV": 10, "2 eV": 12, "3 eV": 8.2, "5 eV": 5.4}, "plasmonic_quality_−ε1/ε2_at_633_nm": 0.16, "colour_CIELAB": {"L*": 76, "a*": 1, "b*": 13, "C*": 13}, "sunlight_absorbed_by_an_opaque_piece_percent": 43, "daylight_through_a_10_nm_film_percent": 42, "width_of_hyperbolic_range_eV": 0.0, "absorption_of_a_small_sphere_in_water_um2_per_um3": {"400 to 700 nm": 29, "700 to 1350 nm": 8.6}, "mean_interband_ε2_from_800_to_2500_nm": 29}, "ground_state": {"method": "r²SCAN", "program": "dft", "energy_above_hull_meV_per_atom": 58, "magnetic_order": "none"}, "notes_on_the_results": {"notes": ["The free electrons' plasma energy is 3.35 eV (4.1 along a, 3.3 along b and 2.5 along c). The plasmon is given for light polarised along a, where the crystal conducts best. That polarisation's ε₁ first rises through zero at 2.72 eV, but with an ε₂ of 5.0 that is too damped to count as a plasmon. The lowest zero that is sharp, or has little loss, is the plasmon at 11.49 eV. By axis, the lowest plasmons are: none under 8 eV (a zero at 2.72 eV is too damped) along a, none under 8 eV (a zero at 2.60 eV is too damped) along b and 4.13 eV (a zero at 0.27 eV is too damped) along c.", "Up to 8 eV, the mean ε₂ of the transitions between bands has a local peak of 5.4 at 5.0 eV. For light polarised along a, the ε₂ of the transitions between bands is already over 1 at 0.3 eV, the lowest energy that is looked at, so no onset is given. A clear window, in which it stays under 1 just above the plasmon, is looked for only where the plasmon lies under 5 eV.", "At 633 nm, by axis, ε is −6.0 + 6.4i along a, −2.0 + 11i along b and 2.1 + 19i along c. Depending on the polarisation, it reflects 61% along a, 48% along b and 51% along c, a contrast of 13 points.", "Between 0.5 and 5 eV, a small sphere of it in water absorbs with its most prominent peak at 3.88 eV, where its cross-section for each volume is 65 μm² per μm³ and ε is −2.1 + 4.5i for the polarisation that absorbs most. The sphere's plasmon needs ε₁ near −3.5 and a small ε₂.", "From 3.58 eV to 6.43 eV, ε₁ is negative for one polarisation and positive for another, and that is the widest of several such stretches. But to count as hyperbolic it has to be larger in size than ε₂ in both, and no such range is 0.05 eV wide. Within that stretch it comes nearest at 3.92 eV, where ε is 1.5 + 3.0i along a, −1.5 + 5.3i along b and −1.9 + 4.0i along c."]}, "run_times": {"this_property": ["r²SCAN single point with independent-particle optics (8 atoms, 288 k-points, 144-point k-mesh for the optics, 129 bands, k·p interpolation between the k-points): 1.8 min on 4 vCPUs (AMD EPYC)."]}}